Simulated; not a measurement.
{"formula": "Cs3Pb2Cl4F3", "space_group": "Imm2", "property": "refractive index and optical absorption", "method": {"name": "r²SCAN+rVV10 by independent particles, moved to HSE06's gap, without excitons, local fields, phonons or spin–orbit coupling", "program": "dft", "known_error": "In our tests on 54 crystals with direct gaps over 1.2 eV, it missed the refractive index measured below the gap by 3% on average, while Abbe numbers were about a quarter too high, and absorption near the edge was often only half the measured."}, "notes": ["If p, d or f levels of Pb form a band edge, spin–orbit coupling mixes them, which can shrink the spread between polarisations.", "The onsets share the error of HSE06's gap. In our tests on ten halides of Tl or Pb, HSE06 without spin–orbit coupling missed the measured gap by 0.3 eV on average, either way.", "In our tests on five halides of Tl or Pb, HSE06's gap with the coupling was 0.4 to 1.0 eV narrower than the measured one.", "Coordinates of k are in the reciprocal axes of the conventional cell.", "The remaining notes are on the crystal's structure and ground state.", "Without spin–orbit coupling, the gap in r²SCAN+rVV10 of a halide of Tl or Pb is typically about 10% too narrow.", "With spin–orbit coupling a gap in r²SCAN+rVV10 is usually too narrow, so it needn't be nearer the real one than the gap without."], "caution": "Some of these results are doubtful; see the notes after them.", "values": {"refractive_index_at_long_wavelengths": 1.75, "electronic_permittivity": 3.05, "refractive_index_at_589_nm": 1.79, "refractive_index_at_589_nm_by_polarisation": {"along a": 1.71, "along b": 1.78, "along c": 1.89}, "birefringence_at_long_wavelengths": 0.146, "birefringence_at_589_nm": 0.179, "abbe_number": 23, "onset_of_direct_absorption_at_1_per_μm_eV": 4.16, "onset_above_band_gap_eV": 0.03, "onset_of_direct_absorption_at_10_per_μm_eV": 4.51, "direct_absorption_at_589_nm_per_μm": 0, "efficiency_of_an_ideal_solar_cell_0.5_μm_thick_by_direct_absorption_percent": 0.0}, "structure": {"cell": {"a": 4.717, "b": 27.496, "c": 5.755}, "sites": [["Cs", "2a", 0, 0, 0], ["Cs", "4d", 0, 0.1832, 0.0531], ["Pb", "4d", 0, 0.413, 0.0963], ["Cl", "4d", 0, 0.3069, 0.0757], ["Cl", "4d", 0, 0.4091, 0.5889], ["F", "2b", 0, 0.5, 0.152], ["F", "4d", 0, 0.0856, 0.6671]], "relaxed_in": "r²SCAN+rVV10", "starting_structure": "a calculated one from the Alexandria database"}, "ground_state": {"method": "r²SCAN+rVV10", "program": "dft", "energy_above_hull_meV_per_atom": 71, "magnetic_order": "none"}, "notes_on_the_results": {"notes": ["Every transition is moved up by 0.58 eV, which makes the least direct gap 4.16 eV, as in HSE06. The band gap in HSE06 is 4.12 eV, and without phonons nothing is absorbed between the two.", "The transition across r²SCAN+rVV10's least direct gap, at the zone-boundary point k = (0.5, 0, 0.5), is allowed: its Kane energy 2|p|²/m is 1.75 eV, as a mean over polarisations (2.7 along a, 0.00 along b and 2.5 along c). Another strong transition lies only 0.10 eV higher, and isn't counted.", "Some polarisation reaches 1 per μm at 4.16 eV, and at 4.35 eV all of them do, a spread of 0.19 eV. By axis, it is first reached at 4.16 eV along a, 4.35 eV along b and 4.16 eV along c.", "Up to 11 eV, the mean ε₂, smoothed by 0.1 eV, has peaks of 2.1 at 5.1 eV, 2.3 at 6.1 eV, 2.4 at 7.9 eV and 2.6 at 9.8 eV.", "Spin–orbit coupling, which is left out, narrows the least direct gap by 1.02 eV, and may move the onsets by as much. A solar cell's efficiency could be far from this one."]}, "run_times": {"this_property": ["HSE06 single point with band energies (12 atoms, 25 k-points, bands at 4 k-points): 13 s on 16 vCPUs (AMD EPYC).", "r²SCAN+rVV10 single point with independent-particle optics (12 atoms, 48 k-points, 24-point k-mesh for the optics, 118 bands, k·p interpolation between the k-points): 1.8 min on 4 vCPUs (Intel Xeon).", "r²SCAN+rVV10 single point with independent-particle optics (12 atoms, 48 k-points, 1 k-point for the optics, 32 empty bands): 88 s on 4 vCPUs (Intel Xeon).", "Together these used 16 vCPU-minutes."]}}